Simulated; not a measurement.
{"formula": "NbNiAl", "space_group": "Imma", "property": "electric field gradients and quadrupole couplings", "method": {"name": "r²SCAN", "program": "our DFT code", "known_error": "In our tests on 74 crystals, none a known magnet or with a U, 83 quadrupole couplings lay typically 10% from the measured ones, but small ones can be far off, and in four salts with nearly degenerate d orbitals Fe's Mössbauer splittings were mostly 1.6 to 3 times too large."}, "notes": ["The gradients are for atoms at rest. Vzz is the tensor's principal value of largest size. A coupling is the size of eQVzz/h, for the isotope's tabulated quadrupole moment Q (Stone, IAEA, INDC(NDS)-0833, 2021).", "The gradient at Ni is less sure than the known error says. In our repeats of gradients over 0.3 × 10²¹ V/m² that passed our other checks, our DFT code's and VASP's sizes differed by over a quarter at 17 of 48 sites of Ni and 12 of 44 of Ir, against 4% of all others.", "The gradients are those of the magnetic state, whose order, uneven filling of the orbitals or slight distortion can give a site a gradient or an asymmetry that the structure's symmetry forbids. Where it makes a site's atoms differ, the largest is given. An NQR line leaves out the hyperfine field of that order, which would split it."], "caution": "Some of these results are doubtful; see the notes after them.", "values": {"sites": {"Nb": {"Vzz_1e21_V_per_m2": -2.06, "asymmetry": 0.32, "isotope": "93Nb", "quadrupole_coupling_size_MHz": 16.0, "highest_NQR_line_MHz": 2.64}, "Ni": {"Vzz_1e21_V_per_m2": 1.92, "asymmetry": 0.87, "isotope": "61Ni", "quadrupole_coupling_size_MHz": 7.51, "highest_NQR_line_MHz": 4.21}, "Al": {"Vzz_1e21_V_per_m2": -0.6, "asymmetry": 0.79, "Vzz_axis": "along c", "isotope": "27Al", "quadrupole_coupling_size_MHz": 2.12, "highest_NQR_line_MHz": 0.581}}}, "structure": {"cell": {"a": 4.885, "b": 5.025, "c": 6.84}, "sites": [["Nb", "4e", 0, 0.25, 0.6247], ["Ni", "4c", 0.25, 0.25, 0.25], ["Al", "4a", 0, 0, 0]], "relaxed_in": "r²SCAN", "starting_structure": "a calculated one from the Alexandria database"}, "ground_state": {"method": "r²SCAN", "program": "our DFT code", "energy_above_hull_meV_per_atom": 0, "magnetic_order": "antiferromagnetic"}, "notes_on_the_results": {"notes": ["By Löwdin's projections, Al's p orbital along the axis of Vzz holds 0.91 electrons, and the two across it 0.82 each on average. These counts move charge from anions to cations, so they compare only between sites with like neighbours, and to about 0.03 electron. In our tests an imbalance of under 0.2 electron followed the gradient poorly.", "At Nb and Ni, a coarser mesh of k-points may change the gradient by up to a quarter, or by 0.04 × 10²¹ V/m² where it is small.", "Where the asymmetry is near 1, Vzz's sign and axis say little.", "The remaining notes are on the crystal's structure and ground state.", "DFT often gives a metal weak moments that the real one lacks, so this one's may not be real."]}, "run_times": {"this_property": ["Our DFT code, r²SCAN single point with electric field gradients, 2 runs (12 atoms, spin-polarised): 22 s (490 k-points) and 35 s (1,120 k-points) on 16 vCPUs (AMD EPYC).", "Our DFT code, r²SCAN single point (12 atoms, 500 k-points, spin-polarised): 25 s on 16 vCPUs (AMD EPYC).", "Together these used 22 vCPU-minutes."]}}